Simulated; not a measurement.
{"series": "V through openings in monolayer GaS", "what_changes": "the opening", "about": "These values are gathered from the members' own records, and the series may have further members that aren't given here. A pair of members is compared in the methods that have both. The methods disagree on it if two put it in opposite orders, each by more than any stated margin, and it's otherwise too close to tell if one is within that margin. Signs are counted likewise. A percentage is null where the mean size is within the margin. Agreement between methods doesn't show that they're right.", "quantities": [{"quantity": "the barrier for one neutral atom to pass through, from where it lands on the upper face (0 where it falls into the opening; a low one can hide a deep trap, as it leaves out the energy to get away), in eV", "methods_and_checks": ["Plane-wave PAW DFT in our DFT code, on a neutral, free-standing sheet. r²SCAN+rVV10 (in TaS₂ and NbS₂, rev-vdW-DF2) relaxed the minima and paths, which the learned potential PET-MAD-S 1.6 proposed, and the other functionals are single points at its structures. The barriers are unchecked, as we found no measured one for a metal's passage through a known opening. Against related measurements, mostly on supported sheets or bulk crystals, r²SCAN+rVV10 missed two of our marks. Taking a top under the free atom's energy plus 0.3 eV as passable, it gave 4 of 5 reported outcomes (3 of them inferred with DFT's help), but not the only one that was blocked, Au at bilayer silica. For K on graphene it gave a binding 46% (0.46 eV) stronger, and a height just over 7% lower, than those on graphite, against marks of 25% and 7%. It met our marks on 6 bond lengths in graphene's holes (1.2% off on average; 4 are EXAFS fits of N-doped carbon powders) and on adatoms' sites and magnetism (5 of 6 right, but not Co's site). The search can miss a lower path or minimum. A second one, with other random starts and twice the effort, moved 5 of 58 random cases' barriers by over 0.1 eV: one down by 0.4 eV (53%), and four up by 8 to 14%. Another learned potential led DFT to a barrier over 0.1 eV lower in 2 of 27 (by 4 to 5%), and to such a deeper minimum in 1 of 28 (by 7% of its binding). Cells about twice as large moved 10 barriers by 0.05 eV on average (1.5% of their mean, but 45% of the smallest), and their binding energies by up to 7%, though the cases that depend most on the k-mesh weren't among them. In 4 cases VASP, on the same structures, differed by up to 0.02 eV in the barrier (at most 8%) and up to 0.13 eV in the binding energy (29% of that one)."], "members": [{"member": "no defect", "note": "A trap lies on the path, out of which the atom has to climb about 1.5 eV in r²SCAN+rVV10, more than the barrier from above. In r²SCAN+rVV10 the cell's moment is 1 μB at the upper landing and 3 at the top, so the barrier assumes that the spin changes freely on the way.", "r²SCAN+rVV10": 0.81, "HSE06+rVV10": 0.78, "rev-vdW-DF2": 0.85, "RPBE": 1.0}, {"member": "one S vacancy in the upper face", "note": "A trap lies on the path, out of which the atom has to climb about 1.9 eV in r²SCAN+rVV10, more than the barrier from above. On the way from below the atom meets a trap, out of which it has to climb about 2.5 eV in r²SCAN+rVV10, more than the barrier from that side.", "r²SCAN+rVV10": 1.77, "HSE06+rVV10": 1.87, "rev-vdW-DF2": 1.4, "RPBE": 1.56}], "agreement": {"margin": 0.1, "all methods": {"on_each_member's_sign": {"agree": 2, "disagree": 0}, "on_each_pair's_order": {"agree": 1, "disagree": 0}}, "HSE06+rVV10 against r²SCAN+rVV10": {"on_each_member's_sign": {"agree": 2, "disagree": 0}, "on_each_pair's_order": {"agree": 1, "disagree": 0}, "mean_difference": 0.035, "mean_absolute_difference_as_percent_of_the_mean_size": 5.0, "mean_absolute_difference_in_changes_between_members_as_percent_of_their_mean_size": 13.5}, "rev-vdW-DF2 against r²SCAN+rVV10": {"on_each_member's_sign": {"agree": 2, "disagree": 0}, "on_each_pair's_order": {"agree": 1, "disagree": 0}, "mean_difference": -0.165, "mean_absolute_difference_as_percent_of_the_mean_size": 15.9, "mean_absolute_difference_in_changes_between_members_as_percent_of_their_mean_size": 42.7}, "RPBE against r²SCAN+rVV10": {"on_each_member's_sign": {"agree": 2, "disagree": 0}, "on_each_pair's_order": {"agree": 1, "disagree": 0}, "mean_difference": -0.01, "mean_absolute_difference_as_percent_of_the_mean_size": 15.5, "mean_absolute_difference_in_changes_between_members_as_percent_of_their_mean_size": 41.7}}}, {"quantity": "the atom's binding energy in the deepest minimum that was found at the opening with the sheet's atoms in their places, from the free atom (positive where it binds), in eV", "methods_and_checks": ["Plane-wave PAW DFT in our DFT code, on a neutral, free-standing sheet. r²SCAN+rVV10 (in TaS₂ and NbS₂, rev-vdW-DF2) relaxed the minima and paths, which the learned potential PET-MAD-S 1.6 proposed, and the other functionals are single points at its structures. The barriers are unchecked, as we found no measured one for a metal's passage through a known opening. Against related measurements, mostly on supported sheets or bulk crystals, r²SCAN+rVV10 missed two of our marks. Taking a top under the free atom's energy plus 0.3 eV as passable, it gave 4 of 5 reported outcomes (3 of them inferred with DFT's help), but not the only one that was blocked, Au at bilayer silica. For K on graphene it gave a binding 46% (0.46 eV) stronger, and a height just over 7% lower, than those on graphite, against marks of 25% and 7%. It met our marks on 6 bond lengths in graphene's holes (1.2% off on average; 4 are EXAFS fits of N-doped carbon powders) and on adatoms' sites and magnetism (5 of 6 right, but not Co's site). The search can miss a lower path or minimum. A second one, with other random starts and twice the effort, moved 5 of 58 random cases' barriers by over 0.1 eV: one down by 0.4 eV (53%), and four up by 8 to 14%. Another learned potential led DFT to a barrier over 0.1 eV lower in 2 of 27 (by 4 to 5%), and to such a deeper minimum in 1 of 28 (by 7% of its binding). Cells about twice as large moved 10 barriers by 0.05 eV on average (1.5% of their mean, but 45% of the smallest), and their binding energies by up to 7%, though the cases that depend most on the k-mesh weren't among them. In 4 cases VASP, on the same structures, differed by up to 0.02 eV in the barrier (at most 8%) and up to 0.13 eV in the binding energy (29% of that one)."], "members": [{"member": "no defect", "r²SCAN+rVV10": 2.24, "HSE06+rVV10": 2.0, "rev-vdW-DF2": 2.49, "RPBE": 1.87}, {"member": "one S vacancy in the upper face", "r²SCAN+rVV10": 4.03, "HSE06+rVV10": 3.53, "rev-vdW-DF2": 4.43, "RPBE": 3.73}], "agreement": {"margin": 0.1, "all methods": {"on_each_member's_sign": {"agree": 2, "disagree": 0}, "on_each_pair's_order": {"agree": 1, "disagree": 0}}, "HSE06+rVV10 against r²SCAN+rVV10": {"on_each_member's_sign": {"agree": 2, "disagree": 0}, "on_each_pair's_order": {"agree": 1, "disagree": 0}, "mean_difference": -0.37, "mean_absolute_difference_as_percent_of_the_mean_size": 11.8, "mean_absolute_difference_in_changes_between_members_as_percent_of_their_mean_size": 14.5}, "rev-vdW-DF2 against r²SCAN+rVV10": {"on_each_member's_sign": {"agree": 2, "disagree": 0}, "on_each_pair's_order": {"agree": 1, "disagree": 0}, "mean_difference": 0.325, "mean_absolute_difference_as_percent_of_the_mean_size": 10.4, "mean_absolute_difference_in_changes_between_members_as_percent_of_their_mean_size": 8.4}, "RPBE against r²SCAN+rVV10": {"on_each_member's_sign": {"agree": 2, "disagree": 0}, "on_each_pair's_order": {"agree": 1, "disagree": 0}, "mean_difference": -0.335, "mean_absolute_difference_as_percent_of_the_mean_size": 10.7, "mean_absolute_difference_in_changes_between_members_as_percent_of_their_mean_size": 3.9}}}]}